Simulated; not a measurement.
{"material": "C2/m Nb₆C₅(021) on Fd-3m ZrMo₂(111)", "family": "joints between two conductors", "design": {"substrate": "ZrMo2", "film": "Nb6C5", "fit": 1}, "method": "One abrupt interface between two stoichiometric slabs in vacuum, at 0 K, with the film strained to the substrate. Indices are on the axes of each space group's standard setting. Each crystal was relaxed beforehand in r²SCAN+rVV10 in VASP. The learned potential PET-MAD ranked its faces and endings, and with D3 chose the arrangement, and but for magnetic metals and some other magnets set the film's thinning and inner displacements and each slab's far face, which DFT holds as they are. r²SCAN+rVV10 in our DFT code (PAW, 480 eV, dipole correction) relaxed up to 6 Å on each side of the interface, and the same atoms of each slab alone, for up to three pairs of endings. The values are those of the pair with the highest work of separation less the cost of its two cuts, which is the potential's less what the bare slabs gain in DFT.", "check_against_measurements": {"summary": "The works were compared with published values for 30 pairs. The 6 pairs of solid elements, whose values rest on estimated surface energies, were 0.27 J/m² off (root mean square), but the 24 of a metal on a carbide, nitride or boride, mostly measured as liquid drops and then raised by 28% (the median by which the solid metals' calculated surface energies exceed their liquids' measured surface tensions), were 1.3 J/m² too high on average, and their differences hardly beat predicting none (1.15 against 1.26 J/m²). The work functions of 41 faces, nearly all of elements, were 0.31 eV off, and 0.11 eV too low on average. Works between other compounds, and the distance, are unchecked. About a fifth of the library was added after this comparison: most of its magnets, ordered alloys and semimetals, every crystal of over 24 atoms, and those with Pr, Nd or a noble gas.", "properties": {"work of separation": {"bar": "missed, with an error in a change of 1.18 J/m², against a bar of 0.45 and 1.44 for predicting no change", "least_change_taken_as_resolved": "1.45 J/m²"}, "contact potential": {"bar": "missed, with an error in a change of 0.41 eV, against a bar of 0.30 and 0.82 for predicting no change", "least_change_taken_as_resolved": "0.45 eV"}}}, "warnings": ["Nothing tests how far the two crystals would react in time, or whether this interface could be grown. Other faces, endings or oxygen contents can give very different values."], "caution": "Some of these results are doubtful; see the notes after them.", "substrate": {"formula": "ZrMo2", "space_group": "Fd-3m", "lattice_lengths_A": [7.587, 7.587, 7.587], "face": "(111)", "cells_in_the_ending": 1, "outer_planes_before_relaxing": "Mo₃, Zr at 1.6 Å, Mo at 2.2 Å, Zr at 2.7 Å", "on_the_relaxed_bare_face": "each element's outermost atom lies at a depth of 0.0 Å for Mo and 1.6 Å for Zr", "bare_work_function_eV": 4.72}, "film": {"formula": "Nb6C5", "space_group": "C2/m", "lattice_lengths_A": [5.478, 9.474, 5.469], "face": "(021)", "cells_in_the_ending": 1, "outer_planes_before_relaxing": "NbC, Nb at 0.5 Å, C at 0.8 Å, NbC at 1.3 Å", "on_the_relaxed_bare_face": "each element's outermost atom lies at a depth of 0.0 Å for Nb and 0.1 Å for C", "note": "The lattice lengths are the unstrained crystal's, and the bare levels the strained film's.", "bare_work_function_eV": 3.42}, "fit": "2 cells of Nb₆C₅(021) on 3 of ZrMo₂(111), with [100] along [10-1], in 74.8 Å² and 142 atoms; the film is strained by +2.2% and −4.6% in the plane and +1.1% along its normal", "values": {"work_of_separation_J_per_m2": 5.12, "shortest_distance_across_A": 2.05, "contact_potential_eV": -1.31}, "standard_errors": {"work_of_separation_J_per_m2": 0.01, "contact_potential_eV": 0.25, "shortest_distance_across_A": 0.02}, "definitions": {"work_of_separation_J_per_m2": "The energy to part the interface into two relaxed slabs, with the film still strained.", "shortest_distance_across_A": "The shortest distance between an atom of the substrate and one of the film.", "contact_potential_eV": "The film's work function less the substrate's, on the bare faces that join.", "standard_errors": "Rough allowances for tied endings, a field in a slab, charge in r²SCAN's bands or a semimetal's gap on the k-mesh. They aren't statistical, and leave out the method's own error."}, "search": ["the learned potential PET-MAD, with D3's dispersion, relaxed 126 placings of 9 pairs of endings, and has a work of separation of 5.36 J/m² for this one", "ZrMo₂ ends, before relaxing and in one cell of its face, in Mo₃, Zr at 1.6 Å, Mo at 2.2 Å, Zr at 2.7 Å", "Nb₆C₅ ends, before relaxing and in one cell of its face, in NbC, Nb at 0.5 Å, C at 0.8 Å, NbC at 1.3 Å"], "other_endings": ["in the same DFT with Nb₆C₅ ending in NbC, NbC at 1.0 Å, NbC at 1.6 Å, Nb at 2.0 Å, which ranks 0.03 J/m² behind: contact potential −0.81 eV and work of separation 5.11 J/m², with a bare work function of 3.91 eV for Nb₆C₅ and C–Mo nearest across (its joined cell's furthest atom, of Mo, moved 1.49 Å; less sure, for a rearranged joined cell)", "in the same DFT with Nb₆C₅ ending in NbC, NbC at 0.7 Å, Nb at 1.0 Å, C at 1.4 Å, which ranks 0.28 J/m² behind: contact potential −1.24 eV and work of separation 4.61 J/m², with a bare work function of 3.49 eV for Nb₆C₅ and C–Mo nearest across (its joined cell's furthest atom, of Mo, moved 1.12 Å)", "another pair of endings ties with the first, in this ranking or in the potential's alone, so its values could have come first"], "bonding": "shortest distance across 2.05 Å (C–Mo, the film's atom first); contacts within 1.17 times their covalent radii and 0.7 Å of both atoms' shortest: C–Mo 10.7 per nm² at 2.05–2.16 Å, Nb–Mo 8.0 per nm² at 2.65–3.32 Å", "structure": {"cell_A": [[5.365, 0.0, 0.0], [-2.682, 13.938, 0.0], [0.0, 0.0, 40.32]], "symbols": "Zr Mo Zr Mo Mo Mo Zr Mo Zr Mo Mo Mo Zr Mo Zr Mo Mo Mo Zr Mo Zr Mo Mo Mo Zr Mo Zr Mo Mo Mo Zr Mo Zr Mo Mo Mo Zr Mo Zr Mo Mo Mo Zr Mo Zr Mo Mo Mo Zr Mo Zr Mo Mo Mo C Nb Nb C Nb C Nb C Nb C Nb C Nb Nb C Nb C Nb C Nb C Nb C Nb Nb C Nb C Nb C Nb C Nb C Nb Nb C Nb C Nb C Nb C Nb C Nb Nb C Nb C Nb C Nb C Nb C Nb Nb C Nb C Nb C Nb C Nb C Nb Nb C Nb C Nb C Nb C Nb C Nb Nb C Nb C Nb C Nb C Nb", "substrate_atoms": 54, "positions_from_the_learned_potential_A": [[2.69, 1.56, 6.99], [-2.68, 13.94, 7.47], [0.01, 3.1, 7.93], [4.03, 0.78, 9.54], [1.35, 0.78, 9.53], [2.69, 3.09, 9.53], [0.0, 3.1, 11.17], [2.68, 1.55, 11.69], [0.0, -0.0, 12.24], [1.35, 2.34, 13.94], [4.05, 2.34, 13.91], [-0.02, 13.93, 13.97], [5.31, 0.04, 15.39], [0.13, 3.21, 16.27], [2.66, 1.63, 16.66], [4.42, 4.22, 18.46], [2.22, 5.35, 17.9], [-0.21, 1.43, 18.15], [0.01, 6.2, 6.99], [2.69, 4.65, 7.47], [2.69, 7.74, 7.93], [1.35, 5.42, 9.54], [4.03, 5.42, 9.53], [0.0, 7.74, 9.53], [2.68, 7.74, 11.17], [0.0, 6.19, 11.69], [2.68, 4.65, 12.24], [4.02, 6.96, 13.89], [1.35, 6.95, 13.88], [0.04, 4.64, 13.92], [2.8, 4.62, 15.41], [2.73, 7.68, 16.15], [-0.06, 6.29, 16.62], [1.28, 8.41, 18.09], [-1.0, 9.36, 17.68], [3.71, 7.28, 19.17], [2.69, 10.85, 6.99], [0.0, 9.29, 7.47], [0.01, 12.39, 7.93], [-1.34, 10.07, 9.54], [1.35, 10.07, 9.53], [2.69, 12.39, 9.53], [0.0, 12.39, 11.17], [2.68, 10.84, 11.69], [0.0, 9.29, 12.24], [1.3, 11.64, 13.84], [-1.37, 11.63, 13.87], [2.67, 9.27, 13.82], [-0.0, 9.29, 15.27], [-0.13, 12.44, 16.24], [2.43, 10.75, 16.43], [2.38, 0.15, 19.16], [2.62, 12.94, 17.8], [0.26, 11.49, 18.65], [0.6, 13.7, 33.33], [4.1, 1.5, 32.97], [2.17, 12.64, 32.38], [0.42, 0.65, 32.29], [1.45, 2.59, 31.74], [-1.5, 11.52, 31.79], [-0.5, 13.54, 31.56], [3.2, 1.65, 31.06], [4.16, 3.73, 30.69], [1.21, 12.66, 30.51], [4.88, 0.72, 30.16], [0.61, 2.69, 29.87], [2.91, 11.63, 29.58], [2.42, 1.84, 28.94], [3.37, 3.8, 28.72], [0.43, 12.73, 28.39], [4.09, 0.8, 28.12], [-0.22, 2.78, 27.91], [2.12, 11.79, 27.54], [-2.26, 13.84, 27.15], [1.47, 1.88, 26.93], [2.45, 3.9, 26.69], [-0.49, 12.84, 26.36], [3.16, 0.85, 26.12], [1.3, 11.99, 25.43], [2.26, 13.93, 25.18], [0.68, 1.98, 24.84], [1.65, 3.98, 24.59], [-1.33, 12.93, 24.4], [2.36, 1.04, 24.03], [3.34, 3.09, 23.61], [0.36, 12.03, 23.42], [4.04, 0.12, 23.18], [-0.24, 2.09, 22.82], [0.72, 4.03, 22.54], [1.57, 1.22, 21.94], [2.53, 3.17, 21.61], [-0.46, 12.14, 21.45], [3.26, 0.18, 21.08], [4.31, 2.17, 20.82], [-0.07, 4.21, 20.44], [2.29, 13.18, 20.29], [0.73, 1.19, 19.96], [1.62, 3.2, 19.63], [-0.74, 6.73, 33.33], [0.08, 8.47, 32.97], [0.83, 5.67, 32.38], [1.76, 7.62, 32.29], [2.8, 9.56, 31.74], [2.53, 4.55, 31.79], [3.52, 6.57, 31.56], [-0.82, 8.62, 31.06], [0.14, 10.7, 30.69], [-0.13, 5.69, 30.51], [0.85, 7.69, 30.16], [1.96, 9.66, 29.87], [1.57, 4.66, 29.58], [-1.61, 8.81, 28.94], [-0.65, 10.76, 28.72], [-0.91, 5.76, 28.39], [0.07, 7.77, 28.12], [1.12, 9.75, 27.91], [0.78, 4.82, 27.54], [1.77, 6.87, 27.15], [2.81, 8.85, 26.93], [-1.58, 10.87, 26.69], [3.54, 5.88, 26.36], [-0.87, 7.82, 26.12], [-0.04, 5.03, 25.43], [0.92, 6.96, 25.18], [2.01, 8.93, 24.85], [2.99, 10.94, 24.62], [2.7, 5.95, 24.38], [3.7, 8.0, 24.03], [-0.68, 10.03, 23.66], [4.38, 5.06, 23.36], [0.01, 7.07, 23.16], [1.09, 9.04, 22.83], [2.05, 10.99, 22.6], [2.9, 8.16, 21.95], [-1.52, 10.12, 21.68], [3.6, 5.14, 21.3], [-0.75, 7.13, 21.06], [0.25, 9.13, 20.84], [1.19, 11.2, 20.53], [0.9, 6.21, 20.09], [2.04, 8.2, 19.99], [2.9, 10.24, 19.74]], "relaxed_positions_A": [[2.69, 1.56, 6.99], [-2.68, 13.94, 7.47], [0.01, 3.1, 7.93], [4.03, 0.78, 9.54], [1.35, 0.78, 9.53], [2.69, 3.09, 9.53], [0.0, 3.1, 11.17], [2.68, 1.55, 11.69], [0.0, 0.0, 12.24], [1.32, 2.35, 13.95], [4.02, 2.34, 13.93], [-0.03, 13.99, 13.94], [5.31, 0.04, 15.47], [0.06, 3.13, 16.35], [2.59, 1.69, 16.7], [4.38, 4.15, 18.51], [2.21, 5.31, 17.99], [-0.27, 1.14, 18.16], [0.01, 6.2, 6.99], [2.69, 4.65, 7.47], [2.69, 7.74, 7.93], [1.35, 5.42, 9.54], [4.03, 5.42, 9.53], [0.0, 7.74, 9.53], [2.68, 7.74, 11.17], [0.0, 6.19, 11.69], [2.68, 4.65, 12.24], [4.03, 6.95, 13.89], [1.36, 6.94, 13.88], [0.03, 4.63, 13.93], [2.78, 4.62, 15.46], [2.75, 7.66, 16.15], [-0.06, 6.26, 16.68], [1.33, 8.4, 18.11], [-0.97, 9.35, 17.76], [3.71, 7.26, 19.21], [2.69, 10.85, 6.99], [0.0, 9.29, 7.47], [0.01, 12.39, 7.93], [-1.34, 10.07, 9.54], [1.35, 10.07, 9.53], [2.69, 12.39, 9.53], [0.0, 12.39, 11.17], [2.68, 10.84, 11.69], [0.0, 9.29, 12.24], [1.31, 11.65, 13.86], [-1.35, 11.63, 13.87], [2.7, 9.27, 13.84], [0.05, 9.27, 15.33], [0.01, 12.47, 16.18], [2.52, 10.76, 16.4], [2.39, 0.27, 19.27], [3.62, 12.61, 18.04], [0.51, 11.39, 18.61], [0.59, 13.7, 33.38], [4.09, 1.5, 33.02], [2.17, 12.64, 32.44], [0.42, 0.66, 32.35], [1.45, 2.59, 31.8], [-1.5, 11.52, 31.85], [-0.51, 13.54, 31.62], [3.2, 1.65, 31.12], [4.15, 3.73, 30.74], [1.21, 12.66, 30.57], [4.87, 0.72, 30.21], [0.61, 2.7, 29.93], [2.9, 11.64, 29.63], [2.41, 1.84, 29.0], [3.36, 3.8, 28.77], [0.43, 12.73, 28.45], [4.08, 0.8, 28.17], [-0.23, 2.79, 27.96], [2.11, 11.79, 27.59], [-2.26, 13.84, 27.21], [1.46, 1.88, 26.98], [2.44, 3.9, 26.75], [-0.5, 12.85, 26.42], [3.15, 0.85, 26.17], [1.29, 12.0, 25.48], [2.25, 13.94, 25.24], [0.68, 1.97, 24.91], [1.64, 3.98, 24.65], [-1.35, 12.91, 24.45], [2.34, 1.05, 24.07], [3.33, 3.1, 23.64], [0.35, 12.03, 23.46], [4.03, 0.14, 23.25], [-0.26, 2.1, 22.88], [0.7, 4.03, 22.6], [1.53, 1.21, 21.98], [2.49, 3.17, 21.67], [-0.46, 12.14, 21.45], [3.25, 0.17, 21.19], [4.26, 2.17, 20.86], [-0.12, 4.19, 20.49], [2.25, 13.17, 20.34], [0.67, 1.22, 19.99], [1.57, 3.2, 19.68], [-0.75, 6.73, 33.38], [0.07, 8.47, 33.02], [0.83, 5.67, 32.44], [1.76, 7.62, 32.35], [2.79, 9.56, 31.8], [2.52, 4.55, 31.85], [3.51, 6.57, 31.62], [-0.83, 8.62, 31.12], [0.13, 10.7, 30.74], [-0.13, 5.69, 30.57], [0.85, 7.69, 30.21], [1.95, 9.67, 29.93], [1.56, 4.67, 29.63], [-1.61, 8.81, 29.0], [-0.66, 10.77, 28.77], [-0.91, 5.76, 28.45], [0.06, 7.77, 28.17], [1.11, 9.75, 27.96], [0.77, 4.82, 27.59], [1.76, 6.87, 27.21], [2.8, 8.85, 26.98], [-1.58, 10.87, 26.75], [3.53, 5.88, 26.42], [-0.88, 7.82, 26.17], [-0.05, 5.03, 25.48], [0.91, 6.97, 25.24], [2.02, 8.92, 24.91], [2.98, 10.94, 24.67], [2.68, 5.94, 24.44], [3.69, 8.01, 24.07], [-0.69, 10.05, 23.68], [4.37, 5.07, 23.43], [0.0, 7.09, 23.23], [1.08, 9.04, 22.88], [2.04, 10.98, 22.65], [2.88, 8.16, 21.98], [-1.52, 10.11, 21.73], [3.59, 5.15, 21.37], [-0.76, 7.13, 21.14], [0.24, 9.13, 20.85], [1.2, 11.2, 20.59], [0.88, 6.2, 20.13], [2.02, 8.18, 20.03], [2.92, 10.23, 19.79]], "largest_force_eV_per_A": 0.045}, "notes_on_the_results": {"warnings": ["The joined cell has rearranged, moving an atom of Mo in ZrMo₂ by 2.4 Å, and another search could end elsewhere."]}, "run_times": ["structure search with the learned potential PET-MAD and D3 (142 atoms): 986 s on 16 vCPUs (AMD EPYC).", "r²SCAN+rVV10 relaxation of a slab in our DFT code, 7 runs (54 to 142 atoms): 106 to 624 s each on 16 vCPUs (AMD EPYC).", "r²SCAN+rVV10 single point of a slab in our DFT code, 7 runs (54 to 142 atoms): 30 to 280 s each on 16 vCPUs (AMD EPYC, Intel Xeon)."]}